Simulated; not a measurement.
{"material": "amorphous Si₅₀Mg₄₀Li₁₀ oxide", "family": "silicate glasses and oxynitrides", "design": {"base": "Si", "second": "Li", "second_percent": 10, "third": "Mg", "third_percent": 40, "fourth": null, "fourth_percent": 0, "nitrogen": 0}, "nominal_atomic_percent": {"Li": 4.08, "Mg": 16.33, "O": 59.18, "Si": 20.41}, "method": "One cell of this glass, which learned potentials quenched from the melt and DFT then relaxed. One cell's values scatter about the glass's. Springs kept the hot anions from pairing. So fast a quench leaves more disorder than a real glass has, and the composition may really crystallise or unmix. VASP then calculated the cells in r²SCAN+rVV10 at one k-point, without spin. A cell counts as relaxed if no force is over 0.15 eV/Å. A learned potential proposes how the ions follow a strain or a field, and directions in which it slides are pinned. That can leave one cell's modulus a fifth too high. The moduli are Voigt's averages, an upper bound. Neighbours are counted within 1.32 times the cation's usual distance to its three nearest anions, and their means are over the cations. The mean bond length averages each kind of bond's median. The formation energy is from the elements' crystals and molecules, whose runs had their own cutoff and k-meshes, with no correction. The electrons' responses are plain r²SCAN's. The spectrum is of independent electrons on a finer mesh, with the empty bands raised by HSE06's shift. Tauc's line is fitted where α is 30,000 to 200,000 per cm, and no gap is given where it ends well below the cells' lowest transitions. The index is at 633 nm, from ε∞ in a finite field, with that spectrum's dispersion.", "check_against_measurements": {"summary": "Against measurements on dense films and bulk glasses of oxides and oxynitrides, this method's mean error, and its root-mean-square error in a change, were: density 1% low and 5% (45 cases); Young's modulus 18% low and 21% (29 cases); index 1% high and 3% (34 cases); dielectric constant κ 3% low and 37% (76 cases); Tauc gap 13% low and 23% (31 cases, and 1 with no value). Over amorphous materials of all sorts, they were 1% high and 2% for 50 bond lengths, and 1% high and 13% for 53 coordination numbers. No formation energy or thermal conductivity was compared.", "properties": {"density": {"bar": "met", "least_change_taken_as_resolved": "12%"}, "Young's modulus": {"bar": "missed, with an error in a change of 21% (23% among films), against a bar of 11% and 64% for predicting no change", "least_change_taken_as_resolved": "26%"}, "refractive index": {"bar": "missed, with an error in a change of 4.1% among films, against a bar of 3.5% and 19% for predicting no change", "least_change_taken_as_resolved": "7%"}, "dielectric constant κ": {"bar": "missed, with an error in a change of 37% (45% among films), against a bar of 15% and 90% for predicting no change", "least_change_taken_as_resolved": "45%"}, "Tauc gap": {"bar": "missed, with an error in a change of 23%, against a bar of 9% and 39% for predicting no change", "least_change_taken_as_resolved": "26%"}, "mean bond length": {"bar": "missed, with an error in a change of 2.7% among films, against a bar of 2% and 22% for predicting no change", "least_change_taken_as_resolved": "4%"}, "mean coordination number": {"bar": "missed, with an error in a change of 13% (15% among films), against a bar of 10% and 69% for predicting no change", "least_change_taken_as_resolved": "17%"}}}, "atoms_in_the_cell": {"Li": 4, "Mg": 16, "O": 58, "Si": 20}, "density_g_per_cm3": 2.599, "youngs_modulus_gpa": 83.495, "mean_coordination": 4.2, "mean_bond_length_angstrom": 1.818, "formation_energy_ev_per_atom": -2.956, "static_dielectric_constant": 6.262, "refractive_index": 1.561, "tauc_gap_ev": 6.049, "bulk_modulus_gpa": 58.806, "shear_modulus_gpa": 33.045, "electronic_dielectric_constant": 2.404, "hse06_gap_between_levels_at_gamma_ev": 5.591, "failures": [], "structure_from_the_learned_potential": {"cubic_cell_side_angstrom": 10.696, "positions_angstrom": {"Li": [[5.872, 10.217, 5.644], [7.55, 10.038, 7.967], [4.667, 9.064, 2.291], [6.426, 5.613, 9.885]], "Mg": [[5.557, 4.312, 1.736], [3.878, 4.262, 6.727], [2.048, 8.352, 2.53], [3.06, 7.707, 5.253], [8.425, 1.88, 2.394], [7.254, 2.99, 10.43], [3.551, 10.135, 10.601], [7.305, 10.321, 0.539], [9.6, 4.579, 9.1], [1.112, 0.665, 6.423], [0.654, 5.796, 1.041], [0.371, 3.87, 3.155], [0.966, 5.553, 6.458], [3.731, 10.104, 7.475], [9.071, 0.399, 5.598], [4.522, 2.754, 9.67]], "O": [[0.483, 4.252, 5.027], [8.254, 8.399, 3.702], [0.313, 9.483, 10.341], [4.561, 8.656, 6.174], [4.462, 4.812, 3.493], [9.908, 4.901, 1.93], [5.458, 0.319, 7.256], [0.481, 1.916, 9.705], [7.972, 1.469, 4.342], [7.285, 2.048, 6.807], [9.375, 7.489, 5.825], [5.607, 4.06, 10.557], [7.764, 9.62, 6.012], [3.278, 8.345, 0.925], [10.327, 1.942, 6.188], [8.592, 3.793, 5.327], [2.586, 3.562, 10.057], [1.494, 10.368, 8.111], [4.738, 2.58, 2.653], [6.062, 3.315, 4.807], [4.817, 0.479, 4.021], [4.145, 5.959, 1.498], [0.503, 7.656, 1.548], [7.564, 3.752, 1.793], [1.758, 1.687, 1.201], [0.549, 10.127, 2.126], [0.571, 5.217, 9.881], [4.906, 2.985, 7.74], [2.643, 6.78, 3.585], [4.286, 0.104, 1.523], [6.713, 7.217, 5.468], [2.065, 0.964, 3.628], [8.295, 5.208, 10.438], [2.899, 6.238, 9.957], [10.65, 9.868, 5.708], [10.345, 8.487, 7.973], [3.174, 1.182, 9.777], [6.055, 7.389, 7.966], [6.434, 8.842, 1.803], [3.421, 3.137, 5.185], [8.891, 8.91, 1.244], [7.726, 6.464, 1.964], [5.387, 7.19, 10.361], [8.877, 1.063, 0.428], [6.285, 1.621, 9.373], [2.91, 0.238, 5.915], [2.296, 4.865, 7.759], [1.92, 4.709, 2.21], [8.827, 2.821, 9.248], [4.269, 9.131, 9.101], [10.182, 4.526, 7.291], [3.087, 9.249, 3.851], [6.921, 9.312, 9.59], [1.279, 7.475, 6.111], [4.357, 6.118, 6.193], [10.436, 1.975, 2.826], [9.563, 0.2, 8.681], [6.702, 0.994, 1.905]], "Si": [[10.07, 3.548, 6.003], [7.755, 8.08, 2.204], [10.646, 8.374, 6.35], [3.176, 5.532, 2.777], [4.58, 3.311, 4.161], [5.692, 8.374, 9.231], [7.445, 2.658, 5.296], [5.963, 1.739, 7.774], [5.202, 0.99, 2.458], [0.146, 9.812, 8.757], [8.003, 8.184, 5.292], [10.507, 9.033, 1.109], [2.064, 4.977, 9.335], [5.413, 7.298, 6.461], [0.969, 1.015, 2.442], [1.948, 2.047, 10.34], [9.581, 1.506, 9.724], [8.422, 5.095, 1.359], [3.895, 6.999, 0.273], [3.224, 0.07, 4.369]]}}, "structure_relaxed_by_dft": {"cubic_cell_side_angstrom": 10.679, "positions_angstrom": {"Li": [[5.874, 10.205, 5.617], [7.501, 10.059, 7.933], [4.641, 9.047, 2.291], [6.421, 5.608, 9.842]], "Mg": [[5.536, 4.322, 1.73], [3.874, 4.25, 6.717], [2.027, 8.339, 2.541], [3.071, 7.691, 5.24], [8.407, 1.875, 2.393], [7.24, 2.993, 10.427], [3.506, 10.109, 10.577], [7.282, 10.32, 0.523], [9.578, 4.58, 9.087], [1.125, 0.678, 6.435], [0.637, 5.779, 1.047], [0.36, 3.861, 3.152], [0.967, 5.547, 6.442], [3.738, 10.078, 7.463], [9.077, 0.392, 5.576], [4.517, 2.745, 9.668]], "O": [[0.493, 4.245, 5.017], [8.255, 8.4, 3.689], [0.329, 9.477, 10.337], [4.567, 8.64, 6.162], [4.447, 4.801, 3.491], [9.881, 4.883, 1.934], [5.469, 0.308, 7.256], [0.478, 1.945, 9.668], [7.959, 1.448, 4.336], [7.275, 2.06, 6.806], [9.383, 7.472, 5.803], [5.597, 4.06, 10.537], [7.767, 9.603, 6.003], [3.258, 8.331, 0.931], [10.312, 1.938, 6.185], [8.583, 3.783, 5.299], [2.585, 3.569, 10.053], [1.513, 10.345, 8.112], [4.715, 2.577, 2.639], [6.055, 3.3, 4.787], [4.817, 0.479, 4.007], [4.124, 5.942, 1.494], [0.493, 7.635, 1.552], [7.533, 3.744, 1.795], [1.736, 1.674, 1.189], [0.539, 10.104, 2.143], [0.569, 5.219, 9.867], [4.893, 2.974, 7.738], [2.62, 6.762, 3.584], [4.263, 0.109, 1.504], [6.719, 7.195, 5.46], [2.069, 0.966, 3.616], [8.277, 5.203, 10.428], [2.912, 6.241, 9.911], [10.655, 9.858, 5.711], [10.349, 8.458, 7.97], [3.17, 1.184, 9.754], [6.041, 7.354, 7.962], [6.41, 8.851, 1.803], [3.412, 3.114, 5.182], [8.867, 8.894, 1.228], [7.694, 6.459, 1.972], [5.39, 7.181, 10.365], [8.881, 1.06, 0.433], [6.28, 1.614, 9.378], [2.918, 0.238, 5.912], [2.289, 4.847, 7.741], [1.907, 4.686, 2.201], [8.795, 2.82, 9.226], [4.263, 9.11, 9.092], [10.159, 4.528, 7.279], [3.093, 9.23, 3.842], [6.922, 9.295, 9.568], [1.302, 7.465, 6.106], [4.353, 6.097, 6.17], [10.408, 1.97, 2.836], [9.558, 0.197, 8.663], [6.688, 1.008, 1.884]], "Si": [[10.057, 3.545, 5.993], [7.731, 8.078, 2.197], [10.648, 8.359, 6.345], [3.159, 5.516, 2.775], [4.569, 3.299, 4.152], [5.691, 8.353, 9.222], [7.436, 2.646, 5.286], [5.96, 1.736, 7.775], [5.187, 0.989, 2.439], [0.155, 9.792, 8.751], [8.007, 8.167, 5.278], [10.484, 9.017, 1.111], [2.063, 4.977, 9.319], [5.414, 7.274, 6.448], [0.96, 1.013, 2.443], [1.942, 2.053, 10.315], [9.564, 1.51, 9.7], [8.392, 5.091, 1.369], [3.889, 6.992, 0.272], [3.223, 0.072, 4.362]]}}, "run_times": ["melt and quench on the learned potential PET-MAD-S 1.6 (with VASP's single points, to correct its pressure), 6 runs (98 atoms): 2,647 to 4,936 s each on 4 vCPUs (Intel Xeon).", "r²SCAN+rVV10 relaxation in VASP, 6 runs (98 atoms): 313 to 808 s each on 16 vCPUs (AMD EPYC).", "r²SCAN response to a field in VASP, 4 runs (98 atoms): 1,033 to 1,738 s each on 16 vCPUs (AMD EPYC).", "r²SCAN+rVV10 force constants in VASP, 4 runs (98 atoms): 424 to 807 s each on 16 vCPUs (AMD EPYC).", "r²SCAN+rVV10 elastic constants in VASP, 5 runs (98 atoms): 650 to 1,011 s each on 16 vCPUs (AMD EPYC).", "HSE06 levels in VASP, 4 runs (98 atoms): 122 to 151 s each on 16 vCPUs (AMD EPYC).", "r²SCAN optical spectrum in VASP, 4 runs (98 atoms): 543 to 679 s each on 16 vCPUs (AMD EPYC, Intel Xeon).", "r²SCAN+rVV10 elastic constants in VASP, with no result: 986 s on 16 vCPUs (AMD EPYC).", "r²SCAN response to a field in VASP (again, by damped steps, as the Born charges had missed their sum rule) (98 atoms): 1,427 s on 16 vCPUs (Intel Xeon)."]}